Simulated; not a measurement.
{"formula": "CuAlS2", "space_group": "I-42d", "property": "the elastic constants, and the bulk, shear and Young's moduli", "method": {"name": "small strains, starting from the crystal as relaxed in optB88-vdW", "program": "VASP 6.6.1", "run_in": "optB88-vdW", "as_run": ["VASP strained the relaxed crystal, in optB88-vdW."], "in_general": "The cell is strained slightly along each independent direction, its atoms are relaxed, and the elastic constants are read from the stresses, in the ground state's own method and magnetic order. The moduli are Hill's means for a dense polycrystal at 0 K. They say how a perfect crystal gives at first, and nothing of when it yields or breaks. Our DFT code, VASP or ABINIT gives the forces and stresses, and our own scripts fit the constants to them. Outside our DFT code they also relax the atoms, and they correct VASP's stress for its cutoff."}, "notes": ["VASP strained the relaxed crystal, in optB88-vdW."], "structure": {"cell": {"a": 5.336, "c": 10.538}, "sites": [["Cu", "4a", 0, 0, 0], ["Al", "4b", 0, 0, 0.5], ["S", "8d", 0.2581, 0.25, 0.125]], "relaxed_in": "optB88-vdW", "starting_structure": "a measured one from the Crystallography Open Database"}, "values": {"bulk_modulus_in_GPa": 82, "shear_modulus_in_GPa": 35, "Young's_modulus_in_GPa": 91}, "notes_on_the_results": {"notes": ["Elastic constants in GPa (atoms relaxed under strains of about 1%, x along a and y in the plane of a and b): C₁₁ = 109, C₁₂ = 65.2, C₁₃ = 68.5, C₃₃ = 114, C₄₄ = 48.1, C₆₆ = 47.4.", "A polycrystal, by Hill's mean: bulk modulus 81.7 GPa, shear modulus 34.8 GPa, Young's modulus 91.3 GPa, Poisson's ratio 0.31."]}, "run_times": {"this_calculation": ["The learned potential PET-OMat, finite-difference Hessian to precondition DFT's relaxation, 4 runs (8 atoms): 10 to 11 s each on 4 vCPUs (AMD EPYC), summing to 43 s.", "VASP, optB88-vdW relaxation in a fixed cell for the elastic constants, 4 runs (8 atoms, 147 k-points): from 66 s (2 steps) to 2.2 min (3 steps) on 16 vCPUs, summing to 6.7 min.", "Together these used 1.8 vCPU-hours."]}}